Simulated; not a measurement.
{"material": "Os(0001) on TiC(110) (rock salt structure)", "family": "metal films on conducting carbides and nitrides", "design": {"metal": "Os(0001)", "substrate": "TiC(110)"}, "interface": "Os(0001) on TiC(110) (rock salt structure)", "metal_structure": "hcp", "model": "A clean film on a clean face, at 0 K. It is strained to a common cell with at least six of its atoms to a layer, and never to a smaller one or a multiple of that, even where the two lattices match, so it usually meets the face at many different sites. The work of adhesion is the work to part them, or twice the metal's surface energy if that is less. The contact angle follows from it by the Young–Dupré equation.", "method": "r²SCAN+rVV10 with PAW at 450 eV, in the DFT code. The learned potential PET-MAD searched for the face's reconstruction and the film's placing, and DFT relaxed the lowest that it found, with the ceramic's lower half held and the film's outer layers rigid. There is no dipole correction. The ceramic's surface energy is that of the lowest reconstruction that PET-MAD found in short searches of the face's smallest cell and of larger ones, by r²SCAN+rVV10, with its own PAW datasets and a smooth cutoff centred on 390 eV. It was relaxed on the slab's top, and the underside's share was taken off, so that the value is for a slab with it on both faces. A longer search might lower it. Each material's crystal, the ceramic's surface energy, the metal's and an insulator's band edges were calculated once beforehand, and aren't among this design's timed runs. The crystals and edges are from the DFT code, and a surface energy whose method isn't given above is from the DFT code.", "check_against_measurements": {"summary": "The work of adhesion was compared with published wetting, mostly read at second hand (Samsonov 1980, Xiao 1996, Nicholas 1998, Frage 2002, and others). Nearly all is of liquid drops, whose works were divided by 0.78, the median ratio of the liquids' measured tensions to the calculated surface energies. Only six pairs on these crystals were scored, too few for a verdict. Changes between Ag, Cu, Co and Ni on TiN were 0.89 J/m² off, against 1.68 for predicting none. The one change of substrate was 2.7 J/m² off, against a single doubtful angle for Co on ZrN, so the least change is supported only for a change of metal. On TiN and TiC, Ag, Cu, Co and Sn came out 0.5 to 1.2 J/m² too high. Pairs that reacted in the laboratory or were disputed were left out, though some are allowed here, such as Co on TiC. The angle was not scored, and the height is unchecked. Those six are all on the rock salt structure. Two that were found later, Cu on Mo₂C and Ag on Ti₂SnC, were missed by 0.1 and 0.2 J/m². The second was calculated to wet fully, so its value is just twice silver's surface energy. The other structures are unchecked, as are films of Sb, Bi and compounds.", "properties": {"work of adhesion": {"bar": "missed, with an error in a change of 1.30 J/m² where at most 0.45 was allowed, on 4 independent changes where 8 were needed", "least_change_taken_as_resolved": "1.5 J/m²"}}}, "caution": "Some of these results are doubtful; see the notes after them.", "work_of_adhesion_J_per_m2": null, "work_to_part_J_per_m2": null, "work_to_part_before_sides_relax_J_per_m2": null, "work_to_part_by_PET_MAD_J_per_m2": null, "given_back_as_sides_relax_J_per_m2": null, "contact_angle_degrees": null, "metal_surface_energy_J_per_m2": 3.64, "ceramic_surface_energy_mean_of_both_faces_J_per_m2": 3.45, "first_layer_above_highest_ceramic_atom_angstrom": 1.48, "first_layer_to_nearest_ceramic_atom": {"Os–C": {"least_angstrom": 1.98, "mean_angstrom": 2.23, "film_atoms": 10, "film_atoms_near_the_least": 8, "near_means_within_angstrom": 0.35}, "Os–Ti": {"least_angstrom": 2.49, "mean_angstrom": 2.68, "film_atoms": 10, "film_atoms_near_the_least": 9, "near_means_within_angstrom": 0.35}}, "in_the_top_angstrom_of_a_cell_of_the_bare_face": "1 C and 1 Ti, for the reconstruction under the film", "area_angstrom2": 66.0, "film_principal_strains": [0.0591, -0.0346], "angle_as_laid_between_film_shortest_in_plane_bond_and_face_shortest_repeat_degrees": 8.9, "k_mesh": [5, 2, 1], "structure_relaxed_by_PET_MAD": {"cell_angstrom": [[3.055, 4.321, 0.0], [-9.166, 8.642, 0.0], [0.0, 0.0, 27.198]], "elements": ["C", "C", "C", "C", "C", "Ti", "Ti", "Ti", "Ti", "Ti", "C", "C", "C", "C", "C", "Ti", "Ti", "Ti", "Ti", "Ti", "C", "C", "C", "C", "C", "Ti", "Ti", "Ti", "Ti", "Ti", "C", "C", "C", "C", "C", "Ti", "Ti", "Ti", "Ti", "Ti", "C", "C", "C", "C", "C", "Ti", "Ti", "Ti", "Ti", "Ti", "C", "C", "C", "C", "C", "Ti", "Ti", "Ti", "Ti", "Ti", "Os", "Os", "Os", "Os", "Os", "Os", "Os", "Os", "Os", "Os", "Os", "Os", "Os", "Os", "Os", "Os", "Os", "Os", "Os", "Os", "Os", "Os", "Os", "Os", "Os", "Os", "Os", "Os", "Os", "Os", "Os", "Os", "Os", "Os", "Os", "Os", "Os", "Os", "Os", "Os"], "positions_angstrom": [[-6.112, 10.804, 5.5], [-3.056, 6.483, 5.5], [-6.112, 6.483, 5.5], [-0.001, 2.162, 5.5], [-0.001, 6.483, 5.5], [-6.11, 8.641, 5.62], [-3.055, 4.32, 5.62], [-3.055, 8.641, 5.62], [-9.165, 8.641, 5.62], [0.001, 4.32, 5.62], [-4.583, 8.642, 6.951], [-1.527, 4.321, 6.951], [-4.583, 4.321, 6.951], [-7.638, 8.642, 6.951], [1.528, 4.321, 6.951], [-4.583, 10.802, 6.975], [-1.528, 6.481, 6.975], [-4.583, 6.481, 6.975], [1.527, 2.16, 6.975], [-1.528, 2.16, 6.975], [-6.111, 10.802, 8.559], [-3.055, 6.481, 8.559], [-6.111, 6.481, 8.559], [0.0, 2.16, 8.559], [-0.0, 6.481, 8.559], [-6.111, 8.642, 8.559], [-3.055, 4.321, 8.559], [-3.055, 8.642, 8.559], [0.0, 0.0, 8.559], [-0.0, 4.321, 8.559], [-4.56, 8.647, 10.139], [-1.544, 4.317, 10.116], [-4.575, 4.328, 10.145], [-7.64, 8.636, 10.073], [1.511, 4.313, 10.076], [-4.587, 10.784, 10.052], [-1.532, 6.483, 10.069], [-4.576, 6.493, 10.084], [1.514, 2.167, 10.037], [-1.539, 2.164, 10.038], [-6.13, 10.783, 11.651], [-3.052, 6.506, 11.685], [-6.096, 6.514, 11.682], [0.01, 2.144, 11.619], [-0.001, 6.456, 11.633], [-6.224, 8.664, 11.527], [-3.038, 4.306, 11.634], [-3.036, 8.682, 11.592], [-0.036, -0.012, 11.547], [0.0, 4.277, 11.59], [-3.955, 8.758, 13.794], [-1.493, 4.204, 13.456], [-4.228, 4.251, 13.67], [-7.644, 8.633, 13.141], [1.567, 4.319, 13.141], [-4.613, 10.909, 13.038], [-1.503, 6.424, 13.035], [-4.55, 6.644, 13.09], [-7.654, 10.795, 13.079], [-1.508, 2.065, 12.987], [4.718, 8.817, 15.077], [2.958, 6.836, 15.332], [0.252, 7.531, 14.951], [2.007, 9.446, 15.232], [-0.82, 9.903, 15.264], [-3.568, 10.292, 15.265], [0.567, 12.152, 15.096], [-2.127, 12.494, 15.302], [-4.777, 12.903, 15.118], [-3.266, 15.07, 15.344], [3.062, 5.206, 17.351], [4.565, 7.421, 17.401], [1.766, 7.923, 17.398], [3.425, 10.044, 17.34], [0.657, 10.463, 17.364], [-2.114, 10.866, 17.404], [-0.945, 8.3, 17.395], [-0.634, 13.046, 17.412], [-3.392, 13.481, 17.402], [-4.866, 11.327, 17.404], [4.658, 9.018, 19.542], [3.13, 6.857, 19.542], [0.38, 7.289, 19.542], [1.908, 9.45, 19.542], [-0.842, 9.882, 19.542], [-3.592, 10.314, 19.542], [0.686, 12.042, 19.542], [-2.064, 12.474, 19.542], [-4.814, 12.906, 19.542], [-3.286, 15.067, 19.542], [3.028, 5.273, 21.698], [4.556, 7.433, 21.698], [1.806, 7.866, 21.698], [3.334, 10.026, 21.698], [0.584, 10.458, 21.698], [-2.166, 10.89, 21.698], [-0.944, 8.298, 21.698], [-0.638, 13.05, 21.698], [-3.388, 13.483, 21.698], [-4.916, 11.322, 21.698]]}, "structure_relaxed_by_DFT": {"cell_angstrom": [[3.055, 4.321, 0.0], [-9.166, 8.642, 0.0], [0.0, 0.0, 27.198]], "elements": ["C", "C", "C", "C", "C", "Ti", "Ti", "Ti", "Ti", "Ti", "C", "C", "C", "C", "C", "Ti", "Ti", "Ti", "Ti", "Ti", "C", "C", "C", "C", "C", "Ti", "Ti", "Ti", "Ti", "Ti", "C", "C", "C", "C", "C", "Ti", "Ti", "Ti", "Ti", "Ti", "C", "C", "C", "C", "C", "Ti", "Ti", "Ti", "Ti", "Ti", "C", "C", "C", "C", "C", "Ti", "Ti", "Ti", "Ti", "Ti", "Os", "Os", "Os", "Os", "Os", "Os", "Os", "Os", "Os", "Os", "Os", "Os", "Os", "Os", "Os", "Os", "Os", "Os", "Os", "Os", "Os", "Os", "Os", "Os", "Os", "Os", "Os", "Os", "Os", "Os", "Os", "Os", "Os", "Os", "Os", "Os", "Os", "Os", "Os", "Os"], "positions_angstrom": [[-6.112, 10.804, 5.5], [-3.056, 6.483, 5.5], [-6.112, 6.483, 5.5], [-0.001, 2.162, 5.5], [-0.001, 6.483, 5.5], [-6.11, 8.641, 5.62], [-3.055, 4.32, 5.62], [-3.055, 8.641, 5.62], [-9.165, 8.641, 5.62], [0.001, 4.32, 5.62], [-4.583, 8.642, 6.951], [-1.527, 4.321, 6.951], [-4.583, 4.321, 6.951], [-7.638, 8.642, 6.951], [1.528, 4.321, 6.951], [-4.583, 10.802, 6.975], [-1.528, 6.481, 6.975], [-4.583, 6.481, 6.975], [1.527, 2.16, 6.975], [-1.528, 2.16, 6.975], [-6.111, 10.802, 8.559], [-3.055, 6.481, 8.559], [-6.111, 6.481, 8.559], [0.0, 2.16, 8.559], [0.0, 6.481, 8.559], [-6.111, 8.642, 8.559], [-3.055, 4.321, 8.559], [-3.055, 8.642, 8.559], [0.0, 0.0, 8.559], [0.0, 4.321, 8.559], [-4.556, 8.65, 10.114], [-1.547, 4.317, 10.093], [-4.574, 4.328, 10.124], [-7.633, 8.644, 10.058], [1.517, 4.311, 10.055], [-4.59, 10.794, 10.028], [-1.536, 6.467, 10.046], [-4.585, 6.497, 10.059], [1.522, 2.163, 10.01], [-1.533, 2.165, 10.008], [-6.124, 10.798, 11.626], [-3.041, 6.492, 11.681], [-6.09, 6.516, 11.671], [0.004, 2.151, 11.586], [-0.009, 6.461, 11.613], [-6.202, 8.676, 11.517], [-3.088, 4.301, 11.555], [-3.067, 8.687, 11.566], [-0.016, 0.002, 11.521], [0.028, 4.273, 11.528], [-4.05, 8.763, 13.71], [-1.337, 4.002, 13.7], [-4.202, 4.2, 13.66], [-7.636, 8.67, 13.1], [1.53, 4.34, 13.087], [-4.614, 10.934, 13.016], [-1.477, 6.446, 13.042], [-4.534, 6.654, 13.094], [-7.651, 10.82, 13.045], [-1.509, 2.044, 12.945], [4.712, 8.877, 15.049], [2.882, 6.984, 15.246], [0.203, 7.491, 15.034], [1.922, 9.511, 15.284], [-0.849, 9.884, 15.248], [-3.634, 10.313, 15.249], [0.504, 12.176, 15.066], [-2.162, 12.538, 15.3], [-4.815, 12.939, 15.099], [-3.305, 15.108, 15.313], [2.979, 5.304, 17.323], [4.512, 7.472, 17.364], [1.735, 7.925, 17.394], [3.347, 10.085, 17.351], [0.558, 10.525, 17.36], [-2.183, 10.904, 17.37], [-1.011, 8.34, 17.393], [-0.692, 13.085, 17.397], [-3.458, 13.539, 17.375], [-4.936, 11.369, 17.385], [4.592, 9.064, 19.483], [3.064, 6.903, 19.483], [0.314, 7.335, 19.483], [1.842, 9.496, 19.483], [-0.908, 9.928, 19.483], [-3.658, 10.36, 19.483], [0.62, 12.088, 19.483], [-2.13, 12.52, 19.483], [-4.88, 12.952, 19.483], [-3.352, 15.113, 19.483], [2.962, 5.319, 21.639], [4.49, 7.479, 21.639], [1.74, 7.911, 21.639], [3.268, 10.072, 21.639], [0.518, 10.504, 21.639], [-2.232, 10.936, 21.639], [-1.01, 8.343, 21.639], [-0.704, 13.096, 21.639], [-3.454, 13.528, 21.639], [-4.982, 11.368, 21.639]]}, "notes_on_the_results": {"warnings": ["The ceramic's top, from which the height is taken, is at its highest C, and 0.63 Å above the bare face's. Of the atoms in its outer 1 Å, 3 of 5 C have risen by 0.58 to 0.63 Å and 1 of 5 Ti has risen by 0.14 Å. The rest have kept their heights within 0.1 Å.", "The film wasn't laid on the reconstruction whose surface energy is given, but on a costlier one. On the lower one its height, its structure and any barrier could differ a good deal."], "why_null": "Values of work_of_adhesion_J_per_m2, work_to_part_J_per_m2, work_to_part_before_sides_relax_J_per_m2, work_to_part_by_PET_MAD_J_per_m2, given_back_as_sides_relax_J_per_m2 and contact_angle_degrees that aren't known to be sound are left out."}, "run_times": ["search of a film's placings with PET-MAD (100 atoms): 70 s on 16 vCPUs (AMD EPYC).", "r²SCAN+rVV10 relaxation of a slab, 5 runs (40 to 100 atoms): 37 to 837 s each on 16 vCPUs (AMD EPYC, Intel Xeon)."]}